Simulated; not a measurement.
{"formula": "Sr3Ag4In4", "space_group": "Immm", "property": "orbital make-up of the electronic states", "method": {"name": "r²SCAN, with Löwdin's projections of the states", "program": "our DFT code", "known_error": "In our tests on 61 crystals, our DFT code and VASP agreed within 0.05 eV on a centre and 1 point on a share nine times in ten, but another choice of orbitals often changes a share by 10 to 60% of itself, and typically moves a centre by 0.1 eV, or by 0.3 for an early metal's d and 0.7 for a metal's p."}, "notes": ["Our DFT code projects the states on free atoms' orbitals, made orthogonal by Löwdin's method, and our own script averages over energy, so counts and shares are approximate.", "A shell's centre is the mean energy of the middle 80% of its filled states, over all its element's atoms, and its marks are the means around their 10% and 90% points. Its count includes its share of the bonds, so a formally empty shell has one too.", "Energies are from the Fermi level, and states are counted down to −12 eV, or −17 for In 5s and In 5p. A shell may have gaps between its marks, so its centre is a mean and needn't be a level. Weight in a distant band can pull a mark far out, and the centre too.", "Densities of states are of both spins, and are converged to about 5%, except beside narrow peaks and in dips. Those at the Fermi level are averaged over about 0.1 eV, so beside a steep edge they take in its tail.", "The rest of the states lies in shells that aren't named, such as most elements' outer s, or in no orbital, as between the atoms. Most metals' empty p shells aren't projected on, so their neighbours' counts and shares take in part of that weight.", "The empty d shell of Sr is projected on for the shares, and not for the counts.", "The d shell of Sr is wide enough to take in part of the neighbours' states, so its weight at the Fermi level can be too high.", "These states are calculated without spin–orbit coupling, which would split In 5p."], "caution": "The crystal's structure or ground state is in some doubt; see the notes after the results.", "values": {"filled_shells": {"Ag 4d": {"electrons_per_atom": 9.8, "centre_eV": -5.02, "lower_mark_eV": -5.6, "upper_mark_eV": -4.3}, "In 5s": {"electrons_per_atom": 1.5, "centre_eV": -5.38, "lower_mark_eV": -7.6, "upper_mark_eV": -1.7}, "In 5p": {"electrons_per_atom": 2.6, "centre_eV": -2.02, "lower_mark_eV": -5.6, "upper_mark_eV": -0.3}}, "states_at_the_fermi_level_per_eV_per_atom": 0.59, "mean_states_per_eV_per_atom_in_ranges_from_the_fermi_level": {"−1.5 to 0 eV": 0.46, "−0.3 to 0 eV": 0.54, "0 to 0.3 eV": 0.56, "0 to 1.5 eV": 0.47}, "shares_at_the_fermi_level_percent": {"In 5p": 52, "Sr 4d": 29, "Ag 4d": 4, "In 5s": 3, "the rest": 12}, "states_at_the_fermi_level_per_eV_per_atom_of_its_element": {"Sr 4d": 0.63, "Ag 4d": 0.057, "In 5s": 0.055, "In 5p": 0.84}}, "structure": {"cell": {"a": 4.327, "b": 4.708, "c": 29.553}, "sites": [["Sr", "2a", 0, 0, 0], ["Sr", "4j", 0.5, 0, 0.3517], ["Ag", "4i", 0, 0, 0.4527], ["Ag", "4j", 0.5, 0, 0.1899], ["In", "4i", 0, 0, 0.2525], ["In", "4j", 0.5, 0, 0.096]], "relaxed_in": "r²SCAN", "starting_structure": "a calculated one from the Alexandria database"}, "ground_state": {"method": "r²SCAN", "program": "our DFT code", "energy_above_hull_meV_per_atom": 63, "magnetic_order": "none"}, "notes_on_the_results": {"notes": ["Within 1.5 eV of the Fermi level the density of states, per eV and atom and averaged over about 0.1 eV, is highest (0.59) at the Fermi level. Within 1.5 eV of the Fermi level it is lowest (0.34) at the lower end of that range.", "The remaining notes are on the crystal's structure and ground state.", "Another structure of this formula, one from Alexandria in space group Immm too but with its atoms arranged differently, lies 21 meV per atom below the crystal."]}, "run_times": {"this_property": ["Our DFT code, r²SCAN single point with density of states, 2 runs (11 atoms, 8×8×8 k-mesh, 15×15×15 k-mesh for the density of states): 52 to 95 s each on 16 vCPUs.", "Of these, the runs added for the analysis of the shells (methods run: r²SCAN) used 25 vCPU-minutes.", "Of these, the runs added for the analysis of the Fermi level (methods run: r²SCAN) used 14 vCPU-minutes.", "A calculation may also rest on runs that weren't added for it."]}}